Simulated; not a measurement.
{"formula": "Y5Sc4Rh4", "space_group": "I4/m", "property": "relaxed structure and formation energy", "method": {"name": "r²SCAN", "program": "dft", "known_error": "On alloys and other crystals with few anions or none in our tests, it missed measured formation enthalpies by 0.05 eV per atom and volumes by 1.5% on average. Its competing phases and elements may have used any of our builds. Put on one zero, their energies agreed within 0.13 meV per atom in nine of ten, but about one magnetic run in fifty ended in another state."}, "notes": ["A learned potential took the relaxation's first steps, and DFT finished it. No distortion of lower symmetry was looked for, except any that an order of spins or orbitals brings, so the crystal may be unstable against one.", "The hull is built from a list of measured and predicted phases of these elements, in the same method. Most of those were relaxed by a learned potential and then loosely by DFT, which in a few left the potential's cell as it was.", "In our tests the cohesive energies of 22 transition metals missed by 0.4 eV per atom on average, and a compound carries its elements' errors in proportion.", "The states at the Fermi level are averaged over about 0.1 eV.", "A label such as Y1 counts that element's sites, in the structure's order.", "The formation energy is relative to hcp Y (ferromagnetic in r²SCAN, unlike the real metal; the moments lower that metal by about 40 meV per Y atom), hcp Sc (ferromagnetic in r²SCAN, unlike the real metal; the moments lower that metal by about 40 meV per Sc atom) and fcc Rh.", "Our list of phases has no other structure of this formula, so none was compared."], "structure": {"cell": {"a": 11.964, "c": 4.15}, "sites": [["Y", "2a", 0, 0, 0], ["Y", "8h", 0.3101, 0.3698, 0], ["Sc", "8h", 0.1079, 0.5932, 0], ["Rh", "8h", 0.0756, 0.2576, 0]], "relaxed_in": "r²SCAN", "before_relaxation": {"source": "a calculated one from the Alexandria database", "space_group": "I4/m", "cell": {"a": 11.916, "c": 4.203}, "sites": [["Y", "2a", 0, 0, 0], ["Y", "8h", 0.3091, 0.3712, 0], ["Sc", "8h", 0.1077, 0.5923, 0], ["Rh", "8h", 0.0738, 0.256, 0]]}}, "values": {"formation_energy_eV_per_atom": -0.61, "energy_above_hull_meV_per_atom": 54, "cohesive_energy_eV_per_atom": 5.11, "band_gap_eV": 0.0, "states_at_fermi_level_per_eV_per_atom": 0.97, "unenhanced_sommerfeld_coefficient_mJ_per_K2_per_mol_of_atoms": 2.28, "density_g_per_cm3": 5.79, "volume_Å3_per_atom": 22.84, "magnetic_order": "none", "dimensions_of_bonding": 3, "is_polar": false, "nearest_neighbours_Å": {"Sc–Rh": 2.63, "Y–Rh": 2.92}, "neighbours": {"Y1": "4 Rh at 3.21 Å and 8 Y at 3.45 Å [distorted cuboctahedron]", "Y2": "5 Rh (2 at 2.92, 1 at 3.11 and 2 at 3.32 Å), 4 Sc (2 at 3.33, 1 at 3.34 and 1 at 3.60 Å) and 2 Y at 3.45 Å", "Sc": "3 Rh (2 at 2.63 and 1 at 2.83 Å), 5 Sc (4 at 3.18 and 1 at 3.41 Å) and 4 Y (2 at 3.33, 1 at 3.34 and 1 at 3.60 Å)", "Rh": "3 Sc (2 at 2.63 and 1 at 2.83 Å) and 6 Y at 2.92 to 3.32 Å"}, "lowest_mixture_of_other_formulas": [{"formula": "YScRh", "space_group": "Pnma", "share_of_atoms": 0.923, "formation_energy_eV_per_atom": -0.72, "structure_is_by_analogy": true}, {"formula": "Y", "share_of_atoms": 0.077}], "energy_above_that_mixture_meV_per_atom": 54}, "notes_on_the_results": {"notes": ["No lower state came from starting with parallel or opposed spins. The first, coarse run had moments, which died in the relaxation."]}, "run_times": {"relaxation_and_ground_state": ["The learned potential PET-MAD, first guess at the structure, which DFT may not use (13 atoms): 14 s on 4 vCPUs (AMD EPYC).", "r²SCAN single point, 4 runs (13 atoms): from 13 s (135 k-points, light settings) to 25 s (48 k-points, spin-polarised) on 4 vCPUs (AMD EPYC), summing to 72 s.", "r²SCAN single point, 19 runs: from 9 s (13 atoms, 135 k-points, spin-polarised, light settings) to 90 s (26 atoms, 96 k-points, spin-polarised, light settings) on 16 vCPUs (AMD EPYC), summing to 5.7 min.", "r²SCAN relaxation, 2 runs (13 atoms, 160 k-points, spin-polarised): 33 s (8 steps) and 51 s (7 steps) on 16 vCPUs (AMD EPYC).", "r²SCAN single point with band energies (13 atoms, 160 k-points, bands at 114 k-points): 15 s on 16 vCPUs (AMD EPYC).", "Together these used 2.1 vCPU-hours."]}}